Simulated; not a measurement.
{"formula": "Y6CoGa2", "space_group": "P-62m", "property": "magnetocrystalline anisotropy and orbital moments", "method": {"name": "r²SCAN with spin–orbit coupling, in the projected form, by second variation, summed by tetrahedra", "program": "dft", "known_error": "On 20 ferromagnetic metals in our tests, given their measured structures and orders, it had the measured easy direction for 16 and the anisotropy constant within a factor of two for 10, but another order can reverse its sign. r²SCAN has no unique form for spins that can tilt. On 60 random magnets with small cells, in the DFT code but with smearing, older PAW data and coarser k-meshes, the spin–orbit part in its multicollinear form, which we trust less, differed from the projected form's by a median of 21%, and had the other sign for 6. In the projected form, second variation came within 10% of self-consistent runs for 56 of the 58 of those that had both."}, "notes": ["The anisotropy is for 0 K, and includes the dipolar energy. We haven't tested the orbital moments against measurements.", "An element's sites are numbered as they come in the structure.", "The remaining notes are on the crystal's structure and ground state.", "r²SCAN puts the magnetic metals Cr, Fe and Co too low in energy beside many of their compounds, so one that has been made can seem unstable, most of all where that element is among its competing phases.", "r²SCAN can give a metal moments that are too large, or that the real one lacks, and can choose the wrong order."], "structure": {"cell": {"a": 8.356, "c": 3.83}, "sites": [["Y", "3f", 0.41, 0, 0], ["Y", "3g", 0.7593, 0, 0.5], ["Co", "1a", 0, 0, 0], ["Ga", "2d", "1/3", "2/3", 0.5]], "relaxed_in": "r²SCAN", "starting_structure": "a calculated one from the Alexandria database"}, "values": {"anisotropy_constant_MJ_per_m3": 0.49, "anisotropy_energy_meV_per_magnetic_atom": 0.7, "easy_axis": "c", "direction_is_clear_of_the_k_point_error": true, "spin_magnetisation_T": 0.11, "orbital_moments_μB": {"spins along c": {"Y1": -0.006, "Y2": -0.007, "Co": 0.097}, "spins along a": {"Y1": -0.008, "Y2": -0.004, "Co": 0.067}}}, "ground_state": {"method": "r²SCAN", "program": "dft", "energy_above_hull_meV_per_atom": 70, "magnetic_order": "ferrimagnetic"}, "notes_on_the_results": {"notes": ["Spin–orbit coupling is added to the collinear state by second variation. In r²SCAN the spin moments within atomic spheres are Y1 0.25, Y2 0.18, Co −1.09, Ga −0.07 μB.", "The easy axis is c. Spins at right angles to it, along a, cost 0.70 meV per magnetic atom more, so K = 0.49 MJ/m³, to within about 0.04 from the k-points and how they are summed.", "In meV per magnetic atom, the energy along a less that along c is made of +0.68 from spin–orbit coupling in second variation with smearing, +0.02 from removing the smearing and +0.00 from the dipolar fields between the atoms (without a sample's shape). Half the change in each element's spin–orbit energy is Y +0.23, Co +0.39, Ga +0.05. That splits what two elements cause together equally between them, and would add up to the first part if second order were exact.", "Orbital moments are means over a site's atoms, projected on orthogonalised (Löwdin) atomic orbitals, in second variation, and positive where parallel to the atom's spin.", "The anisotropy field 2|K|/M would be 11.6 T and the hardness 7.43, but no field, magnetic hardness or energy product is given as a value where μ₀M is under 0.2 T.", "The dipolar part is summed over the spin density of the run without spin–orbit coupling. It leaves out each atom's field on itself, taking an atom to be all the points that lie nearest to it.", "In its projected form, r²SCAN sees the spin density only along the direction that is being tested, so a tilt of the spins away from that direction has no exchange field.", "The finest k-mesh has 2,000 points. The directions' energies are summed on it by tetrahedra, which have no smearing but converge more slowly with the k-mesh. The density, the spin and orbital moments and the elements' shares have a Gaussian smearing of 0.1 eV. The PAW data and the cutoff, of 561 eV, are the defaults of the DFT code.", "The remaining notes are on the crystal's structure and ground state.", "The search of magnetic orders also led to another form, with space group Pmc2_1 and 25.87 Å³ per atom, which is 3 meV per atom lower."]}, "run_times": {"this_property": ["r²SCAN single point (9 atoms, 250 k-points, spin-polarised): 59 s on 4 vCPUs (Intel Xeon).", "NumPy and SciPy, dipolar sum over the spin density: 10 s on 4 vCPUs (Intel Xeon).", "r²SCAN single point with force-theorem magnetic anisotropy, continued from the converged state (9 atoms, 250 k-points, 2,000-point k-mesh for the non-self-consistent bands, spin-polarised): 5.1 min on 4 vCPUs (Intel Xeon).", "Together these used 25 vCPU-minutes."]}}